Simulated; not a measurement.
{"formula": "C6H6BrCdNO3", "space_group": "P-1", "property": "refractive index and optical absorption", "method": {"name": "r²SCAN+rVV10 by independent particles, moved to HSE06's gap, without excitons, local fields, phonons or spin–orbit coupling", "program": "dft", "known_error": "In our tests on 54 crystals with direct gaps over 1.2 eV, it missed the refractive index measured below the gap by 3% on average, while Abbe numbers were about a quarter too high, and absorption near the edge was often only half the measured."}, "notes": ["Local fields would lower the index and the absorption most for light polarised perpendicular to its chains.", "Coordinates of k are in the reciprocal axes of the conventional cell.", "The remaining notes are on the crystal's structure and ground state.", "The gap in r²SCAN+rVV10 is typically 20 to 30% too narrow, by our tests."], "values": {"refractive_index_at_long_wavelengths": 1.74, "electronic_permittivity": 3.02, "refractive_index_at_589_nm": 1.77, "refractive_index_at_589_nm_by_polarisation": {"nearly perpendicular to the bc plane": 1.59, "at 40° from c": 1.83, "at 23° from b": 1.87}, "birefringence_at_long_wavelengths": 0.251, "birefringence_at_589_nm": 0.278, "abbe_number": 30, "onset_of_direct_absorption_at_1_per_μm_eV": 4.85, "onset_above_band_gap_eV": 0.13, "onset_of_direct_absorption_at_10_per_μm_eV": 5.14, "direct_absorption_at_589_nm_per_μm": 0, "efficiency_of_an_ideal_solar_cell_0.5_μm_thick_by_direct_absorption_percent": 0.0}, "structure": {"cell": {"a": 6.941, "b": 7.99, "c": 8.8, "alpha": 74.05, "beta": 92.03, "gamma": 66.51}, "sites": [["N", "2i", 0.2125, 0.1603, 0.2018], ["H", "2i", 0.1431, 0.2978, 0.3734], ["H", "2i", 0.2928, 0.5952, 0.9436], ["H", "2i", 0.2815, 0.0433, 0.0181], ["H", "2i", 0.3422, 0.3168, 0.8429], ["H", "2i", 0.3486, 0.3775, 0.5287], ["H", "2i", 0.3696, 0.1705, 0.621], ["Cd", "2i", 0.1941, 0.8911, 0.3633], ["C", "2i", 0.1905, 0.306, 0.2564], ["C", "2i", 0.2028, 0.6204, 0.235], ["C", "2i", 0.2215, 0.4637, 0.168], ["C", "2i", 0.267, 0.1652, 0.0565], ["C", "2i", 0.2734, 0.4707, 0.0158], ["C", "2i", 0.2989, 0.3181, 0.9599], ["O", "2i", 0.1876, 0.7769, 0.1428], ["O", "2i", 0.2055, 0.589, 0.3859], ["O", "2i", 0.4346, 0.2587, 0.618], ["Br", "2i", 0.2427, 0.9253, 0.6582]], "relaxed_in": "r²SCAN+rVV10", "starting_structure": "a measured one from the Crystallography Open Database"}, "ground_state": {"method": "r²SCAN+rVV10", "program": "dft", "energy_above_hull_meV_per_atom": 164, "magnetic_order": "none"}, "notes_on_the_results": {"notes": ["Every transition is moved up by 1.07 eV, which makes the least direct gap 4.74 eV, as in HSE06. That is also its band gap, to within 0.02 eV.", "The transition across r²SCAN+rVV10's least direct gap, at the zone-boundary point k = (0, 0, 0.5), is forbidden or nearly so: its Kane energy 2|p|²/m is under 0.01 eV. The first transition at that point whose mean Kane energy is 1 eV or more lies 1.16 eV higher.", "Some polarisation reaches 1 per μm at 4.79 eV, and at 5.06 eV all of them do, a spread of 0.28 eV. The first polarisation lies at 22° from c and the last at 39° from a, 84° apart.", "Up to 12 eV, the mean ε₂, smoothed, has peaks of 3.3 at 6.1 eV, 3.6 at 6.8 eV, 2.4 at 8.5 eV and 2.0 at 10.4 eV.", "The onsets share the error of HSE06's gap. In our tests on crystals other than halides to which it gave 4 to 6 eV, HSE06 missed 14 measured band gaps by 0.4 eV on average, nearly always too narrow, and 28 edges of absorption by as much, either way."]}, "run_times": {"this_property": ["HSE06 single point with band energies (36 atoms, 18 k-points, bands at 6 k-points): 32 s on 16 vCPUs (AMD EPYC).", "r²SCAN+rVV10 single point with independent-particle optics, 2 runs (36 atoms, 48 k-points): 26 s (1 k-point for the optics, 58 empty bands) and 3.9 min (97 empty bands) on 16 vCPUs (AMD EPYC).", "Together these used 78 vCPU-minutes."]}}